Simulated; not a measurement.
{"formula": "CsCuSe4", "space_group": "P2_12_12_1", "property": "Bader charges", "method": {"name": "r²SCAN+rVV10, with Bader's analysis of the density", "program": "our DFT code", "known_error": "In our tests on over 100 crystals, our DFT code's and VASP's mean charges of an element differed by 0.01 e in the median, and by about 0.3 e at most, in perchlorates, where our DFT code's match a calculation with all the electrons."}, "notes": ["Sites are numbered by element in the order of the structure's list, and are given only where an element's atoms differ by 0.05 e or more.", "A Bader charge is not an oxidation state: in a salt it's usually smaller, and in an alloy it also counts how the atoms share the space.", "Our own script averages the atoms' charges, and gives any maximum of the density on a bond between two like atoms of a non-metal or metalloid to those atoms.", "The remaining notes are on the crystal's structure and ground state.", "r²SCAN+rVV10 puts Cu's and Ag's filled d levels too high, so such a compound's gap is typically 0.6 to 1.1 eV too narrow, and can close."], "values": {"mean_charges_e": {"Cs": 0.8, "Cu": 0.39, "Se": -0.3}, "charges_of_unlike_sites_e": {"Se1": -0.09, "Se2": -0.44, "Se3": -0.48, "Se4": -0.18}, "mean_basin_volumes_Å3": {"Cs": 36.5, "Cu": 14.9, "Se": 30.1}}, "structure": {"cell": {"a": 5.525, "b": 8.957, "c": 13.883}, "sites": [["Cs", "4a", 0.1735, 0.0575, 0.3298], ["Cu", "4a", 0.0332, 0.1366, 0.0614], ["Se", "4a", 0.0856, 0.5853, 0.9338], ["Se", "4a", 0.1387, 0.6984, 0.5946], ["Se", "4a", 0.165, 0.8841, 0.0911], ["Se", "4a", 0.1625, 0.3639, 0.8401]], "relaxed_in": "r²SCAN+rVV10", "starting_structure": "a calculated one from the Materials Project"}, "ground_state": {"method": "r²SCAN+rVV10", "program": "our DFT code", "energy_above_hull_meV_per_atom": 0, "magnetic_order": "none"}, "run_times": {"this_property": ["Our DFT code, r²SCAN+rVV10 single point with Bader charges (24 atoms, 60 k-points): 46 s on 16 vCPUs (AMD EPYC)."]}}